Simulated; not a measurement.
{"formula": "NaEu3Ti4O12", "space_group": "Pm", "property": "relaxed structure and formation energy", "method": {"name": "r²SCAN", "program": "dft", "known_error": "On oxides and halides in our tests, it missed measured formation enthalpies by 0.07 eV per atom and volumes by 1% on average. Its competing phases and elements may have used any of our builds. Put on one zero, their energies agreed within 0.13 meV per atom in nine of ten, but about one magnetic run in fifty ended in another state."}, "notes": ["A learned potential took the relaxation's first steps, and DFT finished it. No distortion of lower symmetry was looked for, except any that an order of spins or orbitals brings, so the crystal may be unstable against one.", "The hull is built from a list of measured and predicted phases of these elements, in the same method. Most of those were relaxed by a learned potential and then loosely by DFT, which in a few left the potential's cell as it was.", "In our tests the cohesive energies of 22 transition metals missed by 0.4 eV per atom on average, and a compound carries its elements' errors in proportion.", "The states at the Fermi level are averaged over about 0.1 eV.", "A label such as Eu1 counts that element's sites, in the structure's order.", "Our list of phases has no other structure of this formula, so none was compared.", "r²SCAN can make the volume of a compound of divalent Eu 5% too small.", "r²SCAN can choose the wrong magnetic order in a metal."], "caution": "Some of these results are doubtful; see the notes after them.", "values": {"formation_energy_eV_per_atom": -3.351, "energy_above_hull_meV_per_atom": 0, "cohesive_energy_eV_per_atom": 6.37, "band_gap_eV": 0.0, "states_at_fermi_level_per_eV_per_atom": 0.71, "unenhanced_sommerfeld_coefficient_mJ_per_K2_per_mol_of_atoms": 1.66, "density_g_per_cm3": 6.19, "volume_Å3_per_atom": 11.56, "magnetic_order": "ferromagnetic", "kind_of_order_is_decided_in_this_method": false, "net_moment_μB_per_formula_unit": 20.0, "dimensions_of_bonding": 3, "is_polar": true, "nearest_neighbours_Å": {"Ti–O": 1.87, "Na–O": 2.37, "Eu–O": 2.43}, "neighbours": {"Na": "12 O at 2.37 to 3.08 Å [distorted NaO₁₂ cuboctahedron]", "Eu1 and Eu3": "10 O at 2.45 to 3.04 Å [2 more O at 3.17 to 3.18 Å]", "Eu2": "9 O (8 at 2.43 to 2.59 and 1 at 2.93 Å) [1 more O at 3.05 Å]", "Ti1 and Ti2": "6 O at 1.87 to 2.06 Å [TiO₆ octahedron, uneven bonds, angles 85 to 96°]", "O1 and O5": "2 Ti at 1.87 to 2.05 Å (157 to 162° apart), 1 Na at 2.37 to 2.43 Å and 2 Eu at 2.66 to 2.84 Å", "O2": "2 Ti at 1.93 Å (163° apart), 2 Eu at 2.47 and 3.00 Å and 2 Na at 2.61 and 2.89 Å", "O3 and O4": "2 Ti at 2.00 Å (158 to 164° apart) and 4 Eu (2 at 2.43 to 2.59 and 2 at 2.93 to 3.05 Å)", "O6 and O8": "2 Ti at 1.88 to 2.06 Å (157° apart), 2 Eu at 2.45 to 2.59 Å and 1 Na at 2.81 to 2.86 Å", "O7": "2 Ti at 1.96 and 1.98 Å (162° apart), 3 Eu (1 at 2.50, 1 at 2.64 and 1 at 2.73 Å) and 1 Na at 3.06 Å"}, "shortest_distances_of_other_pairs_Å": {"Eu–Ti": 3.21, "Na–Ti": 3.25, "Ti–Ti": 3.78, "Na–Eu": 3.81, "Eu–Eu": 3.82}, "lowest_mixture_of_other_formulas": [{"formula": "NaEuTi2O6", "space_group": "Pmc2_1", "share_of_atoms": 0.5, "formation_energy_eV_per_atom": -3.169, "structure_is_from": "our own calculations"}, {"formula": "EuTiO3", "space_group": "Pnma", "share_of_atoms": 0.5, "formation_energy_eV_per_atom": -3.467, "structure_is_by_analogy": true}], "energy_above_that_mixture_meV_per_atom": -33}, "structure": {"cell": {"a": 5.457, "b": 7.735, "c": 5.477, "beta": 90.12}, "sites": [["Na", "1a", -0.0064, 0, 0.0127], ["Eu", "1a", 0.4921, 0, 0.5004], ["Eu", "1b", 0.5006, 0.5, 0.548], ["Eu", "1b", 0.9912, 0.5, 0.0521], ["Ti", "2c", 0.4897, 0.2442, 0.0261], ["Ti", "2c", 0.9943, 0.2466, 0.5313], ["O", "1a", 0.5585, 0, 0.0151], ["O", "1a", 0.9437, 0, 0.5383], ["O", "1b", 0.0577, 0.5, 0.5006], ["O", "1b", 0.44, 0.5, 0.0166], ["O", "2c", 0.2235, 0.218, 0.2377], ["O", "2c", 0.288, 0.2304, 0.729], ["O", "2c", 0.7197, 0.2787, 0.298], ["O", "2c", 0.7782, 0.2901, 0.7923]], "relaxed_in": "r²SCAN", "before_relaxation": {"source": "a guess, made by putting other elements into another crystal's structure, and relaxing or resizing it with learned potentials", "space_group": "Pm", "cell": {"a": 5.449, "b": 7.728, "c": 5.488, "beta": 90.05}, "sites": [["Na", "1a", 0, 0, 0], ["Eu", "1a", 0.4914, 0, 0.4897], ["Eu", "1b", 0.501, 0.5, 0.5498], ["Eu", "1b", 0.9912, 0.5, 0.0525], ["Ti", "2c", 0.4934, 0.2445, 0.0199], ["Ti", "2c", 0.9962, 0.2461, 0.5243], ["O", "1a", 0.5638, 0, 0.0215], ["O", "1a", 0.9366, 0, 0.5383], ["O", "1b", 0.0611, 0.5, 0.5012], ["O", "1b", 0.434, 0.5, 0.0134], ["O", "2c", 0.2197, 0.2167, 0.2372], ["O", "2c", 0.2881, 0.2258, 0.7283], ["O", "2c", 0.7166, 0.2826, 0.3002], ["O", "2c", 0.7767, 0.2919, 0.794]]}}, "notes_on_the_results": {"notes": ["Through its 12 O, Na shares faces with 5 Eu and 8 Ti, an edge with 1 Eu, and corners with 4 Na and 6 Eu. Through its 10 O, Eu1 shares faces with 3 Na and 4 Ti, edges with 1 Na, 2 Eu and 4 Ti, and corners with 8 Eu. Through its 9 O, Eu2 shares faces with 2 Eu and 2 Ti, edges with 4 Eu and 6 Ti, and corners with 6 Na and 2 Eu. Through its 10 O, Eu3 shares faces with 2 Na, 2 Eu and 4 Ti, edges with 2 Eu and 4 Ti, and corners with 8 Eu. Through its 6 O, Ti1 shares faces with 2 Na and 3 Eu, edges with 3 Eu, and corners with 6 Ti (Ti–O–Ti 157 to 164°). Through its 6 O, Ti2 shares faces with 2 Na and 2 Eu, edges with 4 Eu, and corners with 6 Ti (Ti–O–Ti 157 to 163°).", "The formation energy is relative to bcc Na, distorted bcc Eu (antiferromagnetic in r²SCAN), ω-Ti (lower in r²SCAN than its usual form) and O₂ molecules.", "The EuTiO₃ in the mixture lies 16 meV per atom below a measured form, which is in space group Pm-3m (COD 2310755).", "The relaxed crystal is itself among the listed phases, one built by analogy with a form of Ca₃YTi₄O₁₂.", "The magnetic order is undecided, since the lowest states are too close to rank with confidence.", "It has no gap, as the valence and conduction bands overlap, by at least 0.09 eV. r²SCAN puts europium's filled 4f states too high, which often closes a gap, and then makes its magnetic order unreliable. In that functional the crystal's electrons nearly fill whole bands, so the real one may well be a semiconductor."]}, "run_times": {"relaxation_and_ground_state": ["The learned potential PET-OMat, first guess at the structure, which DFT may not use (20 atoms): 11 s on 4 vCPUs (AMD EPYC).", "r²SCAN single point (20 atoms, 36 k-points, spin-polarised): 43 s on 4 vCPUs (Intel Xeon).", "r²SCAN single point, 21 runs (spin-polarised): from 18 s (20 atoms, 108 k-points, light settings) to 3.7 min (40 atoms, 210 k-points) on 16 vCPUs, summing to 19 min.", "r²SCAN relaxation (20 atoms, 180 k-points, spin-polarised, 6 steps): 2.1 min on 16 vCPUs (Intel Xeon).", "r²SCAN single point with band energies, 2 runs (20 atoms, 420 k-points, spin-polarised): 1.9 min (bands at 260 k-points) and 2.1 min (bands at 10 k-points) on 16 vCPUs (Intel Xeon).", "Together these used 6.7 vCPU-hours."]}}